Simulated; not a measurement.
{"formula": "Ag2PdIrF8", "space_group": "P-1", "property": "Mössbauer parameters", "of": {"nucleus": "193Ir"}, "method": {"name": "r²SCAN", "program": "dft", "known_error": "These runs use the DFT code's usual PAW data, as the ground state did."}, "notes": ["The hyperfine field rests on the calculated magnetic order, leaves out its orbital and dipolar parts, which can be as large, and isn't given as a value. It has hardly been tested at this nucleus, and may be several times off.", "Spin–orbit coupling is left out, which can move the gradients at and beside Ir. In our tests it moved some heavy elements' by next to nothing, and Bi's in Bi₂Se₃ by over half.", "The gradients are those of the magnetic state, whose order, uneven filling of the orbitals or slight distortion can give a site a gradient or an asymmetry that the structure's symmetry forbids.", "The gradient at Ir depends on how its open d shell is filled, which spin–orbit coupling, left out here, can change. In our tests on four salts of Fe with nearly degenerate d orbitals, the splittings were mostly 1.6 to 3 times too large.", "The remaining notes are on the crystal's structure and ground state.", "The magnetic orders were compared without spin–orbit coupling, which is strong on Ir, and can change which is lowest.", "r²SCAN can choose the wrong magnetic order, or give one to a crystal that really has none."], "caution": "The crystal's structure or ground state is in some doubt; see the notes after the results.", "values": {"sites": {"Ir": {"isomer_shift_mm_per_s": -1.9, "quadrupole_splitting_mm_per_s": -3.68, "Vzz_1e21_V_per_m2": -23.5, "asymmetry": 0.31, "Vzz_axis": "towards a neighbouring F", "contact_hyperfine_field_T": null}}}, "structure": {"cell": {"a": 4.808, "b": 5.207, "c": 7.083, "alpha": 86.31, "beta": 89.76, "gamma": 86.41}, "sites": [["Ag", "2i", 0.4461, 0.5127, 0.7468], ["Pd", "1a", 0, 0, 0], ["Ir", "1b", 0, 0, 0.5], ["F", "2i", 0.1346, 0.1339, 0.7393], ["F", "2i", 0.1124, 0.291, 0.3424], ["F", "2i", 0.3071, 0.7342, 1.0094], ["F", "2i", 0.3451, 0.7976, 0.4657]], "relaxed_in": "r²SCAN", "starting_structure": "a calculated one from the Alexandria database"}, "ground_state": {"method": "r²SCAN", "program": "dft", "energy_above_hull_meV_per_atom": 25, "magnetic_order": "antiferromagnetic", "kind_of_order_is_decided_in_this_method": false}, "notes_on_the_results": {"notes": ["The parameters are for atoms at rest. Velocities are for the γ ray of 73 keV. The splitting has the sign of eQVzz, for the ground level's tabulated quadrupole moment Q of +751 mb (Stone, IAEA, INDC(NDS)-0833, 2021).", "At Ir the calculation gives a contact hyperfine field of size 36.1 T.", "By Löwdin's projections in the DFT code, Ir's d orbitals hold 6.76 electrons, and dxy + dx²−y² − (dxz + dyz)/2 − dz² is −0.54, with z along the axis of Vzz. These counts move charge from anions to cations, so they compare only between sites with like neighbours, and to about 0.03 electron. A positive imbalance makes Vzz more positive, but uneven p orbitals, which aren't counted, often outweigh it.", "The isomer shift is against Ir metal, from the density at the nucleus by a straight line that is fitted to the measured shifts of 7 sites. So few sites make the known error itself unsure, and five of them are complex ions, which we calculated in salts of our own choice.", "The remaining notes are on the crystal's structure and ground state.", "The magnetic order is undecided, since the lowest states are too close to rank with confidence.", "The gap depends on the order: in r²SCAN and on the same k-points, another state, with a net moment of 1.0 μB per formula unit, has a gap that is 0.13 eV narrower.", "Without a U, the gap in r²SCAN of a compound with moments on an open d shell can be several times too narrow.", "We don't give the band gap with spin–orbit coupling, which is in doubt."]}, "run_times": {"this_property": ["r²SCAN single point with electric field gradients (24 atoms, 128 k-points, spin-polarised): 1.9 min on 16 vCPUs (Intel Xeon).", "r²SCAN single point (24 atoms, 128 k-points, spin-polarised): 77 s on 16 vCPUs (AMD EPYC).", "Together these used 51 vCPU-minutes."]}}